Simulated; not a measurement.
{"formula": "Y3NiAlS7", "space_group": "P6_3", "property": "lattice thermal conductivity", "of": {"temperature_K": 600}, "method": {"name": "the phonons' Boltzmann equation with three-phonon, four-phonon and isotope scattering but none by spins, and wave-like tunnelling between branches, on forces from r²SCAN", "program": "The DFT code, phono3py 4.13 and FourPhonon 1.3, with our own scripts for the force constants", "known_error": "In our test of r²SCAN near 300 K on 7 crystals with such strongly damped phonons, it was typically a factor of 1.4 from the measured value, and mostly too low. None of those was a metal or a magnet, or held hydrogen."}, "notes": ["The crystal is taken as perfectly ordered, and any mixing of its elements on one kind of site, as in a solid solution, would usually lower the conductivity, and greatly if their masses differ widely.", "The conductivity is a mean over directions, for the perfect lattice as it is at 0 K, whether or not that survives to this temperature.", "The force constants were fitted to the forces in 58 randomly displaced supercells, with Born charges found by perturbation theory with PBEsol+U, on the crystal as relaxed in that, with a U of 6.2 eV on Ni.", "The forces are those of the antiferromagnetic state that was calculated, at 0 K. Heat that the spins carry is left out, and so is their scattering of phonons. That scattering would lower the lattice's part, above all where the spins are disordered. In our test at 300 K, MnF₂, MnO and MnTe, and NiO and Fe₂O₃ with a U, came out at 0.7 to 1.4 times their measured conductivities, but Cr₂O₃ at 3.4 times.", "The strongest bonds set the cubic forces' share, which says little of a loosely held atom.", "The carriers' medians are weighted by the heat that each mode carries, and that of the free path needn't be the product of the other two. These medians follow whichever modes still carry the heat, so more scattering can raise them.", "Branches are counted from the lowest at each wavevector.", "The phonons' mesh has 225 wavevectors, and a listed mode's share of the heat is that of all its equivalent wavevectors together. The modes nearest Γ also stand for the longer waves that the mesh misses, so their shares, and those of the lowest frequencies, depend on the mesh.", "Tunnelling between branches is in the conductivity, and is left out of the shares of the heat and of the medians.", "The grains' walls are taken to scatter every phonon. The values by axis within one grain have the bulk crystal's tunnelling.", "An element's sites are numbered in the order in which the structure lists them.", "The heat capacity and the diffusivity too are the vibrations' alone.", "Wavevectors q are in the reciprocal axes of the conventional cell.", "The remaining notes are on the crystal's structure and ground state.", "r²SCAN can choose the wrong magnetic order, or give one to a crystal that really has none."], "caution": "Some of these results are doubtful; see the notes after them.", "values": {"conductivity_W_per_m_K": 1.1, "conductivity_by_axis_W_per_m_K": {"a": 0.96, "b": 0.96, "c": 1.5}, "isotopically_pure_conductivity_W_per_m_K": 1.1, "conductivity_in_100_nm_grains_W_per_m_K": 0.98, "conductivity_by_axis_within_one_100_nm_grain_W_per_m_K": {"a": 0.84, "b": 0.84, "c": 1.3}, "frequency_below_which_heat_is_carried_in_100_nm_grains_cm-1": {"50%": 47, "90%": 116}, "percent_of_heat_by_the_lowest_three_branches_in_100_nm_grains": 77, "lattice_thermal_diffusivity_mm2_per_s": 0.58, "isochoric_heat_capacity_MJ_per_m3_K": 1.98, "heat_carriers": {"median_free_path_nm": 17, "median_speed_km_per_s": 2.8, "median_lifetime_ps": 4.7, "percent_of_heat_capacity_that_carries_half_the_heat": 0.38}, "frequency_below_which_heat_is_carried_cm-1": {"50%": 43, "90%": 101}, "percent_of_heat_by_frequency_cm-1": {"0 to 40": 36, "40 to 60": 39, "60 to 80": 10, "80 to 100": 5, "100 to 120": 2, "120 to 140": 1, "140 to 160": 2, "over 160": 5}, "percent_of_heat_by_branch": {"1": 29, "2": 26, "3": 26, "4": 4, "5": 1, "6": 1, "7 to 72": 13}, "modes_that_carry_the_most_heat": [{"branch": 3, "at": "q = (0, 0, 1/9)", "equivalent_wavevectors": 2, "frequency_cm-1": 33, "speed_km_per_s": 5.4, "lifetime_ps": 20, "percent_of_heat": 7.9}, {"branch": 3, "at": "q = (1/5, 0, 1/9)", "equivalent_wavevectors": 12, "frequency_cm-1": 53, "speed_km_per_s": 4.5, "lifetime_ps": 4.4, "percent_of_heat": 7.7}, {"branch": 3, "at": "q = (1/5, 0, 0)", "equivalent_wavevectors": 6, "frequency_cm-1": 42, "speed_km_per_s": 4.5, "lifetime_ps": 6.7, "percent_of_heat": 7.5}, {"branch": 1, "at": "q = (1/5, 0, 1/9)", "equivalent_wavevectors": 12, "frequency_cm-1": 29, "speed_km_per_s": 2.8, "lifetime_ps": 11, "percent_of_heat": 7.2}, {"branch": 2, "at": "q = (1/5, 0, 1/9)", "equivalent_wavevectors": 12, "frequency_cm-1": 31, "speed_km_per_s": 2.9, "lifetime_ps": 7.2, "percent_of_heat": 5.4}, {"branch": 2, "at": "q = (1/5, 0, 0)", "equivalent_wavevectors": 6, "frequency_cm-1": 26, "speed_km_per_s": 3.1, "lifetime_ps": 9.8, "percent_of_heat": 5.1}, {"branch": 1, "at": "q = (1/5, 0, 0)", "equivalent_wavevectors": 6, "frequency_cm-1": 25, "speed_km_per_s": 3.0, "lifetime_ps": 10, "percent_of_heat": 4.8}, {"branch": 1, "at": "q = (1/5, 0, 2/9)", "equivalent_wavevectors": 12, "frequency_cm-1": 43, "speed_km_per_s": 2.9, "lifetime_ps": 6.0, "percent_of_heat": 3.4}], "heat_capacity_weighted_anharmonic_linewidth_percent_of_frequency": 4.3, "cubic_forces_at_classical_thermal_displacements_percent_of_harmonic": 25, "four_phonon_percent_of_heat_carrying_phonons_scattering": 7, "tunnelling_percent_of_conductivity": 29}, "structure": {"cell": {"a": 9.578, "c": 6.148}, "sites": [["Y", "6c", 0.1545, 0.3769, 0], ["Ni", "2a", 0, 0, 0.3337], ["Al", "2b", "1/3", "2/3", 0.4258], ["S", "2b", "1/3", "2/3", 0.7883], ["S", "6c", 0.0907, 0.5694, 0.2717], ["S", "6c", 0.1003, 0.2314, 0.5945]], "relaxed_in": "r²SCAN", "starting_structure": "a calculated one from the Materials Project"}, "ground_state": {"method": "r²SCAN", "program": "dft", "energy_above_hull_meV_per_atom": 4, "magnetic_order": "antiferromagnetic"}, "notes_on_the_results": {"notes": ["The conductivity would be 6% higher without four-phonon scattering, and unchanged in the relaxation-time approximation.", "Our own correction for the longest sound waves, which phono3py's mesh samples poorly, gives 14% of the conductivity.", "Tunnelling isn't calculated again for the mean values without four-phonon scattering, with one isotope of each element and in grains, but is held at 0.33 W/(m K).", "By the fitted force constants, the lowest optical mode at Γ is 62 cm⁻¹, moving the atoms mostly perpendicular to c, with 81% of its kinetic energy on Y and 18% on S; and the lowest mode of the waves that double the cell, at M, is 52 cm⁻¹, moving the atoms mostly perpendicular to c, with 66% of its kinetic energy on Y and 29% on S (17% on S2).", "At 600 K its phonons are strongly damped. Heat then also shifts their frequencies, which is left out, and can change the value by a third or more.", "A separate calculation of its harmonic spectrum, by frozen waves, found no imaginary mode at its own wavevectors.", "The remaining notes are on the crystal's structure and ground state.", "Without a U, the gap in r²SCAN of a compound with moments on an open d shell can be several times too narrow."]}, "run_times": {"this_property": ["Drawing of randomly displaced supercells: 2 s on 4 vCPUs (Intel Xeon).", "r²SCAN single point, 62 runs (spin-polarised): from 22 s (72 atoms, 3 k-points) to 3.2 min (120 atoms, 12 k-points) on 16 vCPUs, summing to 60 min.", "PBEsol+U single point (24 atoms, 36 k-points, spin-polarised): 40 s on 4 vCPUs (AMD EPYC).", "PBEsol+U single point (24 atoms, 96 k-points, spin-polarised): 23 s on 16 vCPUs (AMD EPYC).", "PBEsol+U relaxation (24 atoms, 36 k-points, spin-polarised, 7 steps): 27 s on 16 vCPUs (AMD EPYC).", "PBEsol+U single point with band energies, 2 runs (24 atoms, 96 k-points, spin-polarised): 32 s (bands at 41 k-points) and 51 s (bands at 60 k-points) on 16 vCPUs (AMD EPYC).", "PBEsol+U DFPT permittivity and Born charges with their ground state (24 atoms, 45 k-points, 288-point k-mesh for the field's response in a reduced basis, spin-polarised): 10 min on 32 vCPUs (AMD EPYC).", "phono3py and FourPhonon, phonon Boltzmann transport with three-phonon scattering and randomly sampled four-phonon processes, after a fit of force constants to given forces (24 atoms, 225 three-phonon q-points): 3.3 min on 16 vCPUs (Intel Xeon).", "Together these used 23 vCPU-hours."]}}